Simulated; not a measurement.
{"formula": "Cu2MnHfS4", "space_group": "I-42m", "property": "electronic permittivity and Born charges", "method": {"name": "HSE06 perturbation theory, with the ions held, on the structure from r²SCAN, in its magnetic order and averaged over that order's domains", "program": "dft", "known_error": "In our tests of HSE06 on 15 magnetic insulators, beside four in which it gave no value or didn't finish, the electronic permittivity was typically 6% from the measured one, and no crystal's mean error was much over 10%, except in two compounds of Eu, whose values were 20 and 51% too high."}, "notes": ["The indices and the reflectance, at normal incidence, hold well below the gap and above the vibrations, and the polarisability is by Clausius and Mossotti's relation. A single permittivity is a mean over directions, and the single index and the reflectance follow from the mean electronic permittivity. The principal indices are listed lowest first, and the birefringence is their spread.", "Tensors have x along a and y in the plane of a and b, and a Born tensor is that of the atom at its site's listed position, with a row for each direction of the field.", "The structure's stability wasn't tested in HSE06.", "The values leave out spin–orbit coupling.", "The remaining notes are on the crystal's structure and ground state.", "r²SCAN can choose the wrong magnetic order, or give one to a crystal that really has none."], "caution": "Some of these results are doubtful; see the notes after them.", "structure": {"cell": {"a": 5.499, "c": 10.683}, "sites": [["Cu", "4d", 0, 0.5, 0.25], ["Mn", "2a", 0, 0, 0], ["Hf", "2b", 0, 0, 0.5], ["S", "8i", 0.2499, 0.2499, 0.1326]], "relaxed_in": "r²SCAN", "starting_structure": "a calculated one from the Alexandria database"}, "values": {"electronic_permittivity": 6.41, "refractive_index": 2.53, "principal_refractive_indices": [2.514, 2.514, 2.567], "birefringence": 0.054, "reflectance_below_the_gap": 0.188, "electronic_polarisability_Å3_per_formula_unit": 24.8, "electronic_permittivity_tensor": [[6.32, 0, 0], [0, 6.32, 0], [0, 0, 6.59]], "born_charges_e": [{"site": "Cu", "mean": 0.72, "tensor": [[0.71, 0.04, 0], [-0.04, 0.71, 0], [0, 0, 0.74]]}, {"site": "Mn", "mean": 2.05, "tensor": [[2.22, 0, 0], [0, 2.22, 0], [0, 0, 1.7]]}, {"site": "Hf", "mean": 3.63, "tensor": [[3.55, 0, 0], [0, 3.55, 0], [0, 0, 3.79]]}, {"site": "S", "mean": -1.78, "tensor": [[-1.8, -0.73, 0.37], [-0.73, -1.8, 0.37], [0.44, 0.44, -1.74]]}]}, "ground_state": {"method": "r²SCAN", "program": "dft", "energy_above_hull_meV_per_atom": 62, "magnetic_order": "antiferromagnetic"}, "notes_on_the_results": {"notes": ["Those differ slightly, which adds to the error of any difference between the runs, and can by itself fail a check.", "The field's first k-mesh was too coarse, so HSE06's response is from a finer one.", "The remaining notes are on the crystal's structure and ground state.", "Without a U, the gap in r²SCAN of a compound with moments on an open d shell can be several times too narrow."]}, "run_times": {"this_property": ["HSE06 single point (16 atoms, 16 k-points, spin-polarised): 51 s on 16 vCPUs (Intel Xeon).", "HSE06 DFPT permittivity and Born charges with their ground state (16 atoms, 16 k-points, spin-polarised): 18 min on 32 vCPUs (Intel Xeon).", "PBEsol+U single point, 2 runs (16 atoms, spin-polarised): 12 s (36 k-points) and 57 s (128 k-points) on 4 vCPUs.", "PBEsol+U single point with band energies (16 atoms, 128 k-points, bands at 53 k-points, spin-polarised): 43 s on 16 vCPUs (Intel Xeon).", "PBEsol+U single point with band energies (16 atoms, 128 k-points, bands at 4 k-points, spin-polarised): 53 s on 4 vCPUs (Intel Xeon).", "PBEsol+U DFPT permittivity and Born charges with their ground state (16 atoms, 16 k-points, spin-polarised): 1.7 min on 16 vCPUs (Intel Xeon).", "PBEsol+U DFPT permittivity and Born charges with their ground state (16 atoms, 72 k-points, further k-points of its own for the field's response, spin-polarised): 47 s on 16 vCPUs (AMD EPYC).", "HSE06 DFPT permittivity and Born charges with their ground state (16 atoms, 64 k-points, further k-points of its own for the field's response, spin-polarised): 23 min on 32 vCPUs (Intel Xeon).", "Together these used 23 vCPU-hours."]}}